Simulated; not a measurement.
{"formula": "SnS2", "space_group": "Fd-3m", "property": "point defect", "of": {"defect": "Sb on Sn's site"}, "method": {"name": "HSE06 supercell at one k-point, with the atoms held where r²SCAN left them after a search in PBEsol, and corrected for its size", "program": "VASP 6.6.1, with our DFT code for the band gap and the permittivities, and pydefect 0.10.1 for the correction", "known_error": "Twenty donors' levels were 0.13 eV from measured ones on average, but the eight deeper than 0.1 eV were 0.3 off and the worst 1.2."}, "notes": ["Charges from +1 to −1 were calculated, in a supercell of 48 atoms whose images lie 10.4 Å apart. There, at one mean-value k-point, away from Γ, VASP relaxed nine defect structures with PBEsol, and then, with r²SCAN, the best at each charge that the defect held. A relaxation stops, often at its first step in the second functional, once it is predicted to gain under 4 meV more in the first or 8 meV in the second, and that gain is counted. One that runs out of steps may have up to 50 meV left. The size correction (after Kumagai and Oba) uses a static permittivity of 12.6.", "VASP then ran HSE06 on four of the defect's structures and on the perfect cell, with the atoms held. Those are the states that were stable in r²SCAN or might become so, and the hybrid hasn't tested any other charge. The valence-band top is the perfect cell's highest level, moved by r²SCAN's step from its k-point to the true top, and the gap of 2.1 eV is HSE06's by our DFT code. These values leave out spin–orbit coupling, which hardly changes the ground state's gap.", "Only the nearest neighbours are listed, so longer bonds may be left out.", "The remaining notes are on the crystal's structure and ground state.", "The gap in r²SCAN is typically 20 to 30% too narrow, by our tests."], "caution": "Some of these results are doubtful; see the notes after them.", "structure": {"origin_choice": 2, "cell": {"a": 10.44}, "sites": [["Sn", "16c", 0, 0, 0], ["S", "32e", 0.2469, 0.2469, 0.2469]], "relaxed_in": "r²SCAN", "starting_structure": "a calculated one from the Materials Project"}, "values": {"host_band_gap_eV": 2.08, "stable_charges": [1, 0, -1], "transition_levels": [{"charges": "+1/0", "above_valence_band_eV": 1.56, "below_conduction_band_eV": 0.52}, {"charges": "0/-1", "above_valence_band_eV": 1.63, "below_conduction_band_eV": 0.45}]}, "ground_state": {"method": "r²SCAN", "program": "our DFT code", "energy_above_hull_meV_per_atom": 0, "magnetic_order": "none"}, "notes_on_the_results": {"notes": ["As the Fermi level rises through the gap, the defect's charge goes from +1 to 0, then −1. (+1/0) lies 1.56 eV above the valence-band top and 0.52 eV below the conduction-band bottom. (0/−1) lies 1.63 eV above the valence-band top and 0.45 eV below the conduction-band bottom.", "Counting from the valence-band top, the study from r²SCAN's energies, in the same gap, has (+1/0) at 1.34 eV; (0/−1) unsettled at 1.78 eV. That study's energy at a charge of 0 isn't plain r²SCAN's, whose self-interaction tends to spread a carrier. The trapped electron's energy is taken from its orbital, as calculated in the same structure without that carrier. Not all of that study's levels are settled.", "At a charge of +1, it has 6 S at 2.54 Å, where Sn had 6 S at 2.58 Å. At a charge of 0, with one unpaired electron and 90% of the atoms' spin on one Sb and six S, it has 6 S at 2.63 Å, where Sn had 6 S at 2.58 Å. At a charge of −1, it has 6 S at 2.73 Å, where Sn had 6 S at 2.58 Å.", "With self-interaction taken out, the study in r²SCAN traps an electron 0.74 eV from the conduction-band bottom, at a charge of 0. Methods can differ by half an eV or more on such a carrier, even on one structure.", "The charge 0 is stable by only 0.03 eV, which is within this method's error, so it may not be stable at all.", "Another form of this crystal is 4 meV per atom lower, so this one may be unstable to a distortion that this supercell can't hold."]}, "run_times": {"this_property": ["Our DFT code, HSE06 single point (12 atoms, 3×3×3 k-mesh): 15 s on 16 vCPUs (AMD EPYC).", "Our DFT code, HSE06 single point with band energies (12 atoms, 3×3×3 k-mesh, bands at 1 k-point): 16 s on 16 vCPUs (AMD EPYC).", "Our DFT code, r²SCAN single point with band energies (12 atoms, 4×4×4 k-mesh, bands at 4 k-points): 7 s on 4 vCPUs (Intel Xeon 6975P-C).", "Our DFT code, r²SCAN DFPT Γ-point phonons, permittivity and Born charges with their ground state (12 atoms, 4×4×4 k-mesh, further k-points of its own for the field's response): 62 s on 4 vCPUs (Intel Xeon 6975P-C).", "pydefect, finite-size charge corrections, 15 runs: 2 to 4 s each on 4 vCPUs, summing to 36 s.", "Its runs, timed or not, include those on the perfect crystal, and the semilocal search for the defect's structures."]}}